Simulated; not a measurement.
{"formula": "Ca2RuGa2", "space_group": "Immm", "property": "electric field gradients and quadrupole couplings", "method": {"name": "r²SCAN", "program": "dft", "known_error": "In our tests on 74 crystals, 83 quadrupole couplings of various elements lay typically 10% from the measured ones, and within 25% four times in five, though small ones can be far off."}, "notes": ["The gradients are for atoms at rest. Vzz is the tensor's principal value of largest size. A coupling is the size of eQVzz/h, for the isotope's tabulated quadrupole moment Q (Stone, IAEA, INDC(NDS)-0833, 2021)."], "caution": "Some of these results are doubtful; see the notes after them.", "structure": {"cell": {"a": 4.136, "b": 5.752, "c": 9.253}, "sites": [["Ca", "4i", 0, 0, 0.3027], ["Ru", "2b", 0, 0.5, 0.5], ["Ga", "4g", 0, 0.2411, 0]], "relaxed_in": "r²SCAN", "starting_structure": "a calculated one from the Alexandria database"}, "values": {"sites": {"Ca": {"Vzz_1e21_V_per_m2": 1.23, "asymmetry": 0.96, "isotope": "43Ca", "quadrupole_coupling_size_MHz": 1.21, "highest_NQR_line_MHz": 0.234}, "Ru": {"Vzz_1e21_V_per_m2": -3.15, "asymmetry": 0.54, "isotope": "101Ru", "quadrupole_coupling_size_MHz": 35.0, "highest_NQR_line_MHz": 9.99}, "Ga": {"Vzz_1e21_V_per_m2": -9.36, "asymmetry": 0.19, "Vzz_axis": "along a", "isotope": "69Ga", "quadrupole_coupling_size_MHz": 38.7, "highest_NQR_line_MHz": 19.5}}}, "ground_state": {"method": "r²SCAN", "program": "dft", "energy_above_hull_meV_per_atom": 45, "magnetic_order": "none"}, "notes_on_the_results": {"notes": ["By Löwdin's projections, Ga's p orbital along the axis of Vzz holds 0.88 electrons, and the two across it 0.76 each on average. These counts move charge from anions to cations, so they compare only between sites with like neighbours, and to about 0.03 electron. In our tests an imbalance of under 0.2 electron followed the gradient poorly.", "At Ca and Ru, a coarser mesh of k-points may change the gradient by up to a quarter, or by 0.04 × 10²¹ V/m² where it is small.", "Where the asymmetry is near 1, Vzz's sign and axis say little."]}, "run_times": {"this_property": ["r²SCAN single point with electric field gradients (5 atoms, 3,645 k-points): 15 s on 16 vCPUs (AMD EPYC).", "r²SCAN single point with electric field gradients (5 atoms, 1,944 k-points): 33 s on 4 vCPUs (Intel Xeon).", "r²SCAN single point (5 atoms, 864 k-points): 25 s on 4 vCPUs (Intel Xeon).", "Together these used 7.9 vCPU-minutes."]}}